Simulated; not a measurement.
{"formula": "BaSnNb2O8", "space_group": "C2/m", "property": "effective masses", "method": {"name": "r²SCAN without spin–orbit coupling or phonons, as the bare bands' conductivity masses, averaged over each edge's carriers at 300 K", "program": "The DFT code and BoltzTraP2 26.3.1", "known_error": "In our tests against HSE06 with spin–orbit coupling, r²SCAN's mean masses were 8% off for the electrons of 12 semiconductors and 13% off for the holes of nine, which were mostly too light."}, "notes": ["A carrier's mass is the harmonic mean over directions.", "The distance to the next band is the least at one k-point, among the states within 0.1 eV of the edge.", "Coordinates of k are in the reciprocal axes of the conventional cell.", "The remaining notes are on the crystal's structure and ground state.", "In a wide-gap oxide of Ti, V, Nb, Ta, Mo or W, the gap in r²SCAN is typically 0 to 15% below the measured edge of absorption, by our tests."], "structure": {"cell": {"a": 8.953, "b": 5.999, "c": 7.74, "beta": 92.52}, "sites": [["Ba", "2a", 0, 0, 0], ["Sn", "2c", 0, 0, 0.5], ["Nb", "4i", 0.3717, 0, 0.7093], ["O", "4i", 0.2243, 0, 0.5373], ["O", "4i", 0.2998, 0, 0.9209], ["O", "8j", -0.0141, 0.2365, 0.6925]], "relaxed_in": "r²SCAN", "starting_structure": "a calculated one from the Open Quantum Materials Database"}, "values": {"electron_mass_mₑ": 2.8, "electron_masses_by_direction_mₑ": {"along b": 1.1, "at 13° from the normal to the bc plane": 9.1, "at 13° from c": 21}, "electron_density_of_states_mass_mₑ": 8.7, "effective_density_of_conduction_states_at_300_K_per_cm3": 6.4e+20, "conduction_bottom_at": "near k = (0, 0.51, 0.5)", "distance_to_the_next_conduction_band_eV": 0.69, "hole_mass_mₑ": 2.4, "hole_masses_by_direction_mₑ": {"along b": 1.2, "at 18° from c": 4.1, "at 18° from the normal to the bc plane": 5.0}, "hole_density_of_states_mass_mₑ": 2.6, "effective_density_of_valence_states_at_300_K_per_cm3": 1.1e+20, "valence_top_at": "zone-boundary point k = (1, 0, 0)", "distance_to_the_next_valence_band_eV": 0.07}, "ground_state": {"method": "r²SCAN", "program": "dft", "energy_above_hull_meV_per_atom": 124, "magnetic_order": "none"}, "notes_on_the_results": {"notes": ["The conduction band comes within 0.02 eV of its bottom at a point near k = (0.07, 0.53, 0.24) too."]}, "run_times": {"this_property": ["r²SCAN single point with band energies, 2 runs (12 atoms, 48 k-points): 7 s (bands at 1 k-point) and 14 s (bands at 72 k-points) on 4 vCPUs (AMD EPYC).", "r²SCAN single point with band energies, 4 runs (12 atoms, 48 k-points): from 11 s (bands at 284 k-points) to 14 s (bands at 320 k-points) on 16 vCPUs (AMD EPYC), summing to 51 s.", "BoltzTraP2, band interpolation and Boltzmann transport (12 atoms, 6 bands, 577 irreducible k-points): 8 s on 4 vCPUs (AMD EPYC).", "Together these used 16 vCPU-minutes."]}}